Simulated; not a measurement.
{"material": "amorphous SiO₂/largely crystalline HfO₂ with an oxide layer of 50% B and 50% Sr", "family": "dipole layers between amorphous silica and largely crystalline hafnia", "design": {"dopant": "B", "codopant": "Sr", "share": 50}, "added_cations_1e14_per_cm2": {"B": 3.63, "Sr": 3.63}, "method": "Learned potentials made this structure. NEP89 quenched the two films, and PET-MAD relaxed them, and then, with every mass set to 25 u, melted the middle of the stack at 5000 K, held it at 3200 K for 4.5 ps, cooled it to 1400 K in 9 ps and then to 100 K, and relaxed it. r²SCAN at 500 eV (PAW, Γ point, dipole correction) then relaxed it for up to 12 steps, towards 0.12 eV/Å. Atoms tagged 0 stayed where the potentials put them, and those tagged 2 moved as one body. The undoped stacks' and crystalline oxides' values were calculated beforehand in the DFT code, with the same PAW files. A threshold shift is the vacuum step of a blank, which is the same stack with a layer of HfO₂, less this stack's.", "check_against_measurements": "This method missed its check: for six elements, differences between mean shifts were 0.32 V off, where 0.25 was allowed and predicting no change gives 0.44. That supports a large change's direction, and not its size. The other quantities are unchecked. No measured shift was compared for B. Measured with Sr alone, in other stacks: the most negative of five caps of unknown dose (Kirsch et al., Applied Physics Letters, 2008), whose shifts were 0.25 to 0.6 V in size (Sivasubramani et al., VLSI Symposium 2007).", "limits": "There is no silicon channel, gate metal or fixed charge, and the layer was put at the interface by hand. The potentials have no explicit long-range electrostatics. PET-MAD's energies favour large dipoles more than r²SCAN's do, so it probably exaggerates differences between layers. The slab's free faces can set its gap. The melt's height is fixed by an assumed volume for each oxide, which the added thickness mostly repeats.", "note": "This is one small glass. Its step scatters from glass to glass by 0.6 to 1.2 V, depending on the layer, so only the mean of many is a prediction. A state's shares are as the DFT code divides it among the atoms, and another division would give other shares.", "zero_of_the_shifts": "The blank only adds HfO₂ to HfO₂, which should shift nothing, yet its vacuum step lies 0.26 ± 0.05 V from that of the stack with no layer, for an unknown cause. So the zero of these shifts is unsure by about that much, and those from the blank were mostly more negative than the measured ones.", "threshold_shift_of_all_cells_V": {"mean": -0.779, "standard_error": 0.09, "cells": 127, "mean_from_the_stack_with_no_layer": -0.516}, "r2SCAN": {"vacuum_step_hafnia_less_silica_eV": 0.438, "slab_gap_eV": 3.547, "highest_filled_state_shares": {"Si": 0.0, "O": 0.94, "Hf": 0.04, "Sr": 0.01, "B": 0.01}, "lowest_empty_state_shares": {"Si": 0.29, "O": 0.69, "Hf": 0.0, "Sr": 0.01, "B": 0.0}, "threshold_shift_V": -2.413, "largest_force_left_eV_per_angstrom": 0.093, "dopants": {"B": {"effective_coordination_number": 2.92, "oxygen_bond_angstrom": 1.37, "share_of_its_oxygens_on_Si": 0.2, "share_of_its_oxygens_on_Hf": 0.5}, "Sr": {"effective_coordination_number": 4.73, "oxygen_bond_angstrom": 2.513, "share_of_its_oxygens_on_Si": 0.21, "share_of_its_oxygens_on_Hf": 0.74}}, "Si_O_Si_bridges": 44, "oxygens_on_one_Si": 7, "O_O_bonds": 0}, "structure_from_the_learned_potentials": {"cell_angstrom": [10.5, 10.5, 29.0], "elements": "Si Si O O O Si O Si Si O O Si O O Si O O O O O O Si O O Si Si Si Si O O O Si O O O O Si O Si O O O O O Si O O O Si O O Si O Si O O Si O O O Si O Si O O O O O Si O Si O O O O Hf O Hf O Hf O O Hf O Hf Hf O O Hf O O O Hf O Hf O Hf O O O Hf O Hf O Hf Hf O Hf O O O O O O O O O O O O Hf O O O O Hf Hf O O Hf O O O Hf Hf Hf O Hf O O Hf O O O O O Sr Sr B O O B O O Sr O O Sr B B O O", "tags": "011011000100011110110110101111011001110111111100100100111010000011000100212111112222122221121212211111221112212111212121221212121222212221112211111111111111111111", "positions_angstrom": [[5.265, 9.789, 6.283], [7.156, 6.058, 9.206], [1.683, 8.047, 13.708], [4.364, 3.748, 6.688], [9.161, 4.41, 11.516], [1.476, 3.872, 12.92], [2.082, 4.79, 7.339], [4.171, 7.804, 8.297], [0.012, 1.104, 7.01], [5.28, 9.815, 10.75], [4.382, 6.175, 8.016], [0.307, 8.926, 6.019], [2.952, 1.602, 7.493], [6.983, 2.383, 17.974], [10.332, 7.997, 11.25], [6.236, 0.932, 14.482], [7.76, 5.446, 13.497], [5.263, 8.869, 7.661], [9.663, 2.338, 10.662], [0.321, 9.408, 11.935], [6.665, 4.502, 8.809], [5.283, 8.184, 10.565], [1.724, 2.909, 9.256], [0.81, 10.486, 6.122], [1.632, 9.503, 12.95], [8.231, 9.89, 6.256], [1.901, 6.709, 12.809], [8.358, 5.86, 12.134], [3.052, 3.511, 12.887], [8.066, 2.39, 13.1], [0.596, 0.721, 8.508], [8.387, 2.843, 11.596], [6.737, 3.345, 15.451], [3.448, 6.298, 5.648], [4.139, 8.991, 5.357], [9.251, 7.217, 12.196], [3.865, 0.094, 11.105], [7.087, 2.71, 10.664], [2.056, 1.378, 8.826], [3.504, 6.506, 12.604], [9.575, 8.188, 9.823], [3.022, 9.618, 12.08], [6.209, 7.418, 9.442], [5.602, 3.214, 13.165], [10.393, 3.802, 10.391], [4.261, 1.45, 11.849], [1.498, 8.148, 5.228], [10.365, 4.466, 8.815], [6.677, 2.435, 14.116], [6.758, 9.815, 5.597], [2.825, 8.132, 7.438], [5.936, 3.375, 9.73], [8.307, 6.558, 8.108], [2.994, 7.885, 5.831], [3.833, 7.968, 9.865], [2.9, 0.5, 9.864], [4.394, 3.037, 12.151], [8.932, 0.849, 6.647], [1.162, 7.03, 11.358], [9.318, 9.075, 5.33], [3.603, 5.219, 6.908], [0.397, 2.699, 6.9], [4.455, 2.186, 7.295], [5.073, 0.924, 6.458], [4.751, 3.831, 10.756], [1.145, 4.082, 11.326], [5.297, 2.321, 8.694], [10.45, 8.149, 7.437], [1.056, 3.74, 8.008], [7.517, 5.933, 10.765], [9.045, 8.014, 8.267], [8.076, 9.159, 7.689], [2.133, 5.706, 23.712], [2.057, 1.79, 19.13], [9.129, 5.706, 23.709], [0.474, 0.581, 19.672], [9.482, 6.583, 18.764], [3.557, 5.867, 19.662], [3.721, 3.832, 15.89], [7.117, 2.454, 19.993], [9.122, 2.896, 23.768], [2.128, 0.455, 23.718], [0.38, 1.747, 23.346], [0.384, 0.494, 21.763], [8.58, 1.168, 17.532], [9.135, 9.585, 22.249], [9.134, 0.457, 23.72], [0.379, 3.22, 21.96], [3.881, 6.996, 23.345], [2.758, 6.107, 15.876], [5.366, 9.668, 20.051], [5.63, 8.145, 23.772], [7.581, 5.772, 19.466], [5.626, 0.455, 23.705], [0.32, 1.334, 15.081], [7.389, 0.488, 21.762], [2.132, 4.333, 22.241], [2.128, 4.386, 20.184], [6.097, 4.36, 20.074], [3.954, 4.565, 18.251], [9.143, 8.593, 18.406], [9.014, 4.418, 20.124], [9.126, 4.331, 22.243], [7.367, 5.742, 21.763], [0.403, 5.284, 19.456], [3.896, 0.616, 19.433], [0.002, 8.334, 16.808], [5.624, 4.335, 22.245], [2.133, 2.898, 23.769], [9.538, 9.483, 20.092], [2.131, 8.148, 23.771], [1.708, 0.157, 14.039], [2.123, 9.916, 20.057], [7.635, 9.841, 17.551], [7.385, 8.466, 21.96], [9.008, 1.66, 19.472], [5.626, 5.703, 23.723], [4.107, 9.931, 17.712], [3.869, 0.486, 21.757], [0.56, 2.819, 13.684], [5.632, 9.577, 22.242], [5.623, 2.896, 23.769], [1.842, 6.722, 19.16], [3.882, 8.462, 21.952], [1.764, 1.836, 16.272], [3.876, 1.746, 23.339], [5.599, 3.742, 17.161], [3.878, 3.21, 21.944], [7.341, 7.749, 19.104], [7.38, 6.995, 23.347], [0.384, 8.466, 21.95], [0.385, 5.743, 21.758], [7.373, 3.216, 21.95], [2.439, 3.179, 17.687], [0.384, 6.999, 23.341], [2.132, 9.584, 22.243], [3.885, 5.739, 21.761], [5.748, 8.776, 18.318], [4.304, 2.082, 17.694], [4.6, 7.231, 18.734], [7.376, 1.749, 23.341], [9.136, 8.146, 23.772], [1.258, 5.391, 13.489], [7.097, 5.081, 17.687], [8.849, 7.707, 15.29], [10.289, 0.095, 17.869], [3.933, 0.902, 15.604], [8.688, 5.13, 15.74], [5.293, 7.029, 15.533], [5.102, 5.692, 15.828], [5.554, 7.548, 12.016], [3.718, 5.224, 15.812], [0.712, 4.228, 17.833], [9.71, 9.962, 15.143], [2.373, 8.035, 17.246], [9.303, 2.208, 16.029], [5.798, 7.99, 16.309], [7.212, 9.166, 14.492], [9.738, 8.654, 15.688], [4.653, 7.124, 12.973], [5.03, 7.482, 14.228], [5.402, 1.733, 20.133]]}, "structure_after_r2SCAN": {"cell_angstrom": [10.5, 10.5, 29.0], "elements": "Si Si O O O Si O Si Si O O Si O O Si O O O O O O Si O O Si Si Si Si O O O Si O O O O Si O Si O O O O O Si O O O Si O O Si O Si O O Si O O O Si O Si O O O O O Si O Si O O O O Hf O Hf O Hf O O Hf O Hf Hf O O Hf O O O Hf O Hf O Hf O O O Hf O Hf O Hf Hf O Hf O O O O O O O O O O O O Hf O O O O Hf Hf O O Hf O O O Hf Hf Hf O Hf O O Hf O O O O O Sr Sr B O O B O O Sr O O Sr B B O O", "tags": "011011000100011110110110101111011001110111111100100100111010000011000100212111112222122221121212211111221112212111212121221212121222212221112211111111111111111111", "positions_angstrom": [[5.265, 9.789, 6.283], [7.157, 6.059, 9.203], [1.706, 8.192, 13.683], [4.364, 3.748, 6.688], [9.183, 4.473, 11.442], [1.53, 3.982, 12.86], [2.082, 4.79, 7.339], [4.171, 7.804, 8.297], [0.012, 1.104, 7.01], [5.315, 9.861, 10.65], [4.382, 6.175, 8.016], [0.307, 8.926, 6.019], [2.952, 1.602, 7.493], [7.104, 2.791, 17.854], [10.425, 8.074, 11.212], [6.329, 1.191, 14.502], [7.864, 5.525, 13.47], [5.263, 8.869, 7.661], [9.722, 2.38, 10.663], [0.391, 9.513, 11.861], [6.665, 4.502, 8.809], [5.322, 8.226, 10.519], [1.733, 2.911, 9.244], [0.81, 10.486, 6.122], [1.683, 9.639, 12.914], [8.231, 9.89, 6.256], [1.985, 6.844, 12.818], [8.424, 5.938, 12.098], [3.082, 3.539, 12.816], [8.119, 2.525, 13.066], [0.596, 0.721, 8.508], [8.43, 2.903, 11.555], [6.816, 3.651, 15.358], [3.448, 6.298, 5.648], [4.139, 8.991, 5.357], [9.355, 7.257, 12.128], [3.933, 0.152, 11.087], [7.134, 2.71, 10.62], [2.056, 1.378, 8.826], [3.588, 6.652, 12.631], [9.615, 8.235, 9.796], [3.094, 9.674, 12.054], [6.211, 7.423, 9.386], [5.656, 3.368, 13.101], [10.424, 3.854, 10.391], [4.382, 1.497, 11.826], [1.498, 8.148, 5.228], [10.365, 4.466, 8.815], [6.762, 2.677, 14.089], [6.758, 9.815, 5.597], [2.825, 8.132, 7.438], [5.957, 3.372, 9.722], [8.307, 6.558, 8.108], [2.994, 7.885, 5.831], [3.852, 7.99, 9.858], [2.926, 0.555, 9.876], [4.445, 3.096, 12.119], [8.932, 0.849, 6.647], [1.275, 7.145, 11.337], [9.318, 9.075, 5.33], [3.603, 5.219, 6.908], [0.397, 2.699, 6.9], [4.455, 2.186, 7.295], [5.073, 0.924, 6.458], [4.77, 3.867, 10.708], [1.191, 4.211, 11.266], [5.297, 2.321, 8.694], [10.45, 8.149, 7.437], [1.056, 3.74, 8.008], [7.537, 5.995, 10.752], [9.045, 8.014, 8.267], [8.076, 9.159, 7.689], [2.271, 6.154, 23.533], [2.158, 2.21, 18.975], [9.267, 6.154, 23.529], [0.604, 0.978, 19.478], [9.604, 6.991, 18.63], [3.678, 6.263, 19.502], [3.786, 4.18, 15.742], [7.262, 2.84, 19.874], [9.26, 3.344, 23.589], [2.266, 0.903, 23.539], [0.518, 2.195, 23.167], [0.522, 0.942, 21.583], [8.642, 1.546, 17.399], [9.274, 10.033, 22.069], [9.272, 0.905, 23.541], [0.517, 3.668, 21.781], [4.019, 7.443, 23.165], [2.881, 6.481, 15.696], [5.517, 10.115, 19.875], [5.768, 8.593, 23.592], [7.705, 6.175, 19.307], [5.764, 0.903, 23.525], [0.42, 1.517, 15.06], [7.527, 0.936, 21.583], [2.27, 4.781, 22.062], [2.251, 4.784, 19.99], [6.214, 4.786, 19.9], [4.055, 4.985, 18.066], [9.261, 8.967, 18.235], [9.146, 4.821, 19.947], [9.264, 4.779, 22.063], [7.505, 6.19, 21.583], [0.528, 5.691, 19.294], [4.027, 1.05, 19.281], [0.171, 8.683, 16.688], [5.762, 4.783, 22.066], [2.271, 3.346, 23.59], [9.67, 9.888, 19.888], [2.269, 8.596, 23.591], [1.794, 0.346, 13.94], [2.255, 10.334, 19.873], [7.735, 10.214, 17.326], [7.523, 8.914, 21.78], [9.138, 2.036, 19.316], [5.764, 6.151, 23.544], [4.236, 10.328, 17.547], [4.007, 0.934, 21.578], [0.583, 2.935, 13.578], [5.77, 10.025, 22.062], [5.762, 3.344, 23.59], [1.968, 7.121, 19.004], [4.02, 8.91, 21.772], [1.874, 2.185, 16.15], [4.014, 2.194, 23.159], [5.714, 4.142, 17.056], [4.016, 3.658, 21.764], [7.464, 8.148, 18.928], [7.518, 7.443, 23.167], [0.522, 8.914, 21.77], [0.523, 6.191, 21.578], [7.512, 3.664, 21.77], [2.535, 3.59, 17.538], [0.522, 7.447, 23.161], [2.271, 10.032, 22.064], [4.023, 6.187, 21.581], [5.861, 9.176, 18.178], [4.407, 2.481, 17.583], [4.7, 7.657, 18.609], [7.514, 2.197, 23.161], [9.274, 8.593, 23.593], [1.356, 5.494, 13.446], [7.242, 5.469, 17.528], [9.002, 7.916, 15.227], [10.414, 0.528, 17.63], [4.046, 1.263, 15.523], [8.918, 5.363, 15.691], [5.401, 7.338, 15.441], [5.212, 5.999, 15.704], [5.635, 7.602, 11.95], [3.813, 5.564, 15.662], [0.797, 4.64, 17.645], [9.841, 10.158, 14.946], [2.529, 8.414, 17.1], [9.362, 2.486, 15.835], [5.93, 8.281, 16.216], [7.357, 9.5, 14.588], [9.896, 8.881, 15.556], [4.728, 7.312, 12.95], [5.097, 7.811, 14.153], [5.524, 2.18, 19.989]]}, "run_times": ["melt and quench of 2 cells with the learned potential PET-MAD, 64 runs (162 atoms): 2,868 to 6,389 s each on 4 vCPUs (AMD EPYC).", "r²SCAN relaxation, 128 runs (162 atoms): 114 to 1,656 s each on 16 vCPUs (AMD EPYC, Intel Xeon).", "HSE06 single point, 4 runs (162 atoms): 556 to 766 s each on 16 vCPUs (AMD EPYC, Intel Xeon)."]}